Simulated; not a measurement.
{"formula": "Tl2Hg3Te4", "space_group": "C2/c", "property": "the gap and the moments in a hybrid functional", "method": {"name": "a hybrid functional, starting from the crystal as relaxed in r²SCAN+rVV10", "program": "dft", "settings": {"hybrid": "r2SCANh"}, "run_in": "r²SCANh", "as_run": ["The DFT code calculated the crystal as relaxed in r²SCAN+rVV10, with no atom moved, in r²SCANh, which has 10% exact exchange at every range, with the rest of exchange and correlation from r²SCAN."], "in_general": "Bands and any moments are made self-consistent in the hybrid from the ground state's magnetic order, with atoms held and without spin–orbit coupling. The less a crystal screens, the more exact exchange it needs. In our tests against 125 nonmagnetic solids' measured gaps, HSE06 was mostly nearer where PBE0 gave under 5 eV, which averaged 0.5 too wide. PBE0 was nearer above. Beyond 6.5 eV both fell short. The DFT code gives the levels and the moments, and our own scripts find the band edges among them.", "caveats": ["Spin–orbit coupling, which is left out, may narrow this gap. In our tests on 202 insulators with thallium, pooled over methods from PBE and r²SCAN to hybrids and G₀W₀, it took 0.15 eV off the gap in the median, and up to 1.0."]}, "notes": ["The DFT code calculated the crystal as relaxed in r²SCAN+rVV10, with no atom moved, in r²SCANh, which has 10% exact exchange at every range, with the rest of exchange and correlation from r²SCAN."], "structure": {"cell": {"a": 12.718, "b": 7.432, "c": 13.809, "beta": 117.38}, "sites": [["Tl", "8f", 0.1561, 0.0887, 0.0424], ["Hg", "4e", 0, 0.1399, 0.25], ["Hg", "8f", 0.0571, 0.3749, 0.6521], ["Te", "8f", 0.1064, 0.3658, 0.4368], ["Te", "8f", 0.1872, 0.0964, 0.7698]], "relaxed_in": "r²SCAN+rVV10", "starting_structure": "a measured one from the Crystallography Open Database"}, "values": {"band_gap_by_r²SCANh_in_eV": 1.43}, "notes_on_the_results": {"notes": ["Band gap (r²SCANh): 1.43 eV, direct, at Γ. Spin–orbit coupling, which is left out, may narrow this gap. In our tests on 202 insulators with thallium, pooled over methods from PBE and r²SCAN to hybrids and G₀W₀, it took 0.15 eV off the gap in the median, and up to 1.0. r²SCAN+rVV10's own gap is 0.96 eV, and direct."]}, "run_times": {"this_calculation": ["r²SCANh single point (18 atoms, 30 k-points): 24 s on 32 vCPUs (AMD EPYC).", "r²SCANh single point with band energies (18 atoms, 30 k-points, bands at 8 k-points): 48 s on 32 vCPUs (AMD EPYC).", "Together these used 38 vCPU-minutes."]}}